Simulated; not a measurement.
{"formula": "CdGeAs2", "space_group": "I-42d", "property": "core-level shift in X-ray photoemission", "of": {"line": "As 3d", "reference": "arsenic, in space group 166"}, "method": {"name": "r²SCAN without spin–orbit coupling, with a core electron taken out of one atom in a supercell of 64 atoms, and the valence electrons relaxed (ΔSCF). Our own script subtracts the reference crystal's result", "program": "VASP 6.6.1, with our DFT code and pydefect 0.10.1 for a charged supercell's images", "known_error": "In our tests on 31 lines of mostly covalent crystals with a gap and no oxygen or halogen, it missed the measured shifts by 0.3 eV on average, usually too high, and by about 0.9 in diamond, AlN and ZnS, while in ionic oxides most shifts were about 1 eV too high."}, "notes": ["The hole leaves the supercell charged. The screening part includes a correction of +0.12 eV for its periodic images, with the electrons' permittivity of 14.2 to 16.0 that our DFT code gives in r²SCAN.", "Counted from the valence band's top, as the known error's measurements of such crystals are too, a shift tells as much of that top as of the atom's charge. Counted from the Fermi level, as most spectra are, the line would lie higher by up to that top's real distance from the conduction band. The top is r²SCAN's, whose error differs between kinds of state, so a small shift between two crystals with unlike tops may be the functional's.", "A positive shift is a higher binding energy than the reference's. The initial-state part is from the level's depth in the ground state, and the screening part is positive where the hole is screened less well than in the reference. Satellites, vibrations and surfaces are left out.", "The level's depth is from the crystal's own cell, and the screening part from two runs of the supercell with the same settings, with the hole and without. There the hole's atom is a species of its own, and the others may have softer PAW files.", "The reference was calculated at its measured structure."], "caution": "Some of these results are doubtful; see the notes after them.", "structure": {"cell": {"a": 5.957, "c": 11.236}, "sites": [["Cd", "4a", 0, 0, 0], ["Ge", "4b", 0, 0, 0.5], ["As", "8d", 0.2784, 0.25, 0.125]], "relaxed_in": "r²SCAN+rVV10", "starting_structure": "a calculated one from the Materials Project"}, "values": {"binding_energy_from_the_valence_band_top_eV": 40.59, "binding_energy_shift_eV": -1.11, "initial_state_part_eV": -1.25, "screening_part_eV": 0.15, "counted_from": "the valence band's top", "reference_counted_from": "the Fermi level"}, "ground_state": {"method": "r²SCAN+rVV10", "program": "our DFT code", "energy_above_hull_meV_per_atom": 0, "magnetic_order": "none"}, "notes_on_the_results": {"notes": ["In the supercell of the reference, arsenic, the hole raises the Fermi level by 0.2 eV, so these energies may all be too low by up to that much.", "The remaining notes are on the crystal's structure and ground state.", "In r²SCAN+rVV10, a gap as narrow as this crystal's is often half the real one, or less."]}, "run_times": {"this_property": ["Our DFT code, r²SCAN DFPT permittivity and Born charges with their ground state (8 atoms, 200 k-points, further k-points of its own for the field's response): 81 s on 16 vCPUs (AMD EPYC).", "pydefect, image-charge correction: 2 s on 4 vCPUs (AMD EPYC).", "Its runs, timed or not, include those on its reference."]}}